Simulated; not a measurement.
{"formula": "MnCr2VTe6", "space_group": "R3", "property": "band gap", "method": {"name": "HSE06, without phonons or spin–orbit coupling", "program": "dft", "known_error": "In our tests HSE06 left no gap in two magnets that are measured to have one of about 1 eV or more."}, "notes": ["The calculation keeps the crystal's symmetry, so it could miss a gap that needs orbitals or charges to order, or atoms to pair.", "The remaining notes are on the crystal's structure and ground state.", "r²SCAN+rVV10 can give a metal moments that are too large, or that the real one lacks, and can choose the wrong order."], "structure": {"cell": {"a": 6.936, "c": 18.288}, "sites": [["Mn", "3a", 0, 0, 0], ["Cr", "3a", 0, 0, 0.1876], ["Cr", "3a", 0, 0, 0.6876], ["V", "3a", 0, 0, 0.4977], ["Te", "9b", -0.0017, 0.3154, 0.095], ["Te", "9b", 0.0195, 0.669, 0.2607]], "relaxed_in": "r²SCAN+rVV10", "starting_structure": "a calculated one from the Alexandria database"}, "values": {"band_gap_eV": 0.0}, "ground_state": {"method": "r²SCAN+rVV10", "program": "dft", "energy_above_hull_meV_per_atom": 64, "band_gap_eV": 0.0, "band_gap_with_spin_orbit_eV": 0.0, "magnetic_order": "ferromagnetic"}, "notes_on_the_results": {"notes": ["Neither spin has a gap at the Fermi level in HSE06."]}, "run_times": {"this_property": ["HSE06 single point with band energies, 2 runs (10 atoms, 4×4×4 k-mesh, bands at 5 k-points, spin-polarised): 2.0 to 2.1 min each on 16 vCPUs (AMD EPYC).", "PBEsol+U single point, 6 runs (10 atoms, 16 k-points, spin-polarised): 7 to 19 s each on 4 vCPUs, summing to 88 s.", "PBEsol+U search for the lowest filling of the orbitals (10 atoms, 16 k-points, spin-polarised, light settings): 3.1 min on 4 vCPUs (Intel Xeon).", "Together these used 84 vCPU-minutes."]}}